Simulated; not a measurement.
{"formula": "FePdPt2O6", "space_group": "Cmmm", "property": "electronic permittivity and Born charges", "method": {"name": "HSE06 perturbation theory, with the ions held, on the structure from r²SCAN+U (U = 2.5 eV on Fe), in its magnetic order", "program": "dft", "known_error": "In our tests of HSE06 on 15 magnetic insulators, beside four in which it gave no value or didn't finish, the electronic permittivity was typically 6% from the measured one, and no crystal's mean error was much over 10%, except in two compounds of Eu, whose values were 20 and 51% too high."}, "notes": ["The indices and the reflectance, at normal incidence, hold well below the gap and above the vibrations, and the polarisability is by Clausius and Mossotti's relation. A single permittivity is a mean over directions, and the single index and the reflectance follow from the mean electronic permittivity. The principal indices are listed lowest first, and the birefringence is their spread.", "Tensors have x along a and y in the plane of a and b, and a Born tensor is that of the atom at its site's listed position, with a row for each direction of the field. An element's sites are numbered in the structure's order.", "The structure's stability wasn't tested in HSE06.", "The values leave out spin–orbit coupling.", "The remaining notes are on the crystal's structure and ground state.", "In our tests on oxides, the gap in r²SCAN with a U missed measured ones by 0.5 eV on average, and was about as often too wide as too narrow.", "r²SCAN+U can choose the wrong magnetic order, or give one to a crystal that really has none."], "caution": "Some of these results are doubtful; see the notes after them.", "values": {"electronic_permittivity": 7.28, "refractive_index": 2.7, "principal_refractive_indices": [2.617, 2.7, 2.773], "birefringence": 0.156, "reflectance_below_the_gap": 0.211, "electronic_polarisability_Å3_per_formula_unit": 18.1, "electronic_permittivity_tensor": [[7.29, 0, 0], [0, 6.85, 0], [0, 0, 7.69]], "born_charges_e": [{"site": "Fe", "mean": 2.42, "tensor": [[1.93, 0, 0], [0, 3.2, 0], [0, 0, 2.12]]}, {"site": "Pd", "mean": 1.39, "tensor": [[2.47, 0, 0], [0, 2.33, 0], [0, 0, -0.62]]}, {"site": "Pt", "mean": 3.06, "tensor": [[2.51, 1.54, 0], [1.03, 1.72, 0], [0, 0, 4.94]]}, {"site": "O1", "mean": -1.73, "tensor": [[-2.93, 0, 0], [0, -1.32, 0], [0, 0, -0.94]]}, {"site": "O2", "mean": -1.62, "tensor": [[-0.89, 0.61, 0], [0.65, -1.58, 0], [0, 0, -2.38]]}]}, "structure": {"cell": {"a": 7.1, "b": 10.017, "c": 3.155}, "sites": [["Fe", "2a", 0, 0, 0], ["Pd", "2b", 0.5, 0, 0], ["Pt", "4f", 0.25, 0.25, 0.5], ["O", "4j", 0, 0.151, 0.5], ["O", "8p", 0.2113, 0.372, 0]], "relaxed_in": "r²SCAN+U (U = 2.5 eV on Fe)", "starting_structure": "a calculated one from the Open Quantum Materials Database"}, "ground_state": {"method": "r²SCAN+U", "program": "dft", "energy_above_hull_meV_per_atom": 8, "magnetic_order": "antiferromagnetic"}, "notes_on_the_results": {"notes": ["Where the gap without exact exchange is narrow or closed, as it is here, HSE06's electronic permittivity can be far off."]}, "run_times": {"this_property": ["HSE06 single point (20 atoms, 45 k-points, spin-polarised): 3.4 min on 16 vCPUs (AMD EPYC).", "HSE06 DFPT permittivity and Born charges with their ground state (20 atoms, 45 k-points, further k-points of its own for the field's response, spin-polarised): 7.3 min on 32 vCPUs (AMD EPYC).", "Together these used 4.8 vCPU-hours."]}}